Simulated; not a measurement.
{"formula": "Mg2Pt2Ga", "space_group": "C2/c", "property": "Bader charges", "method": {"name": "r²SCAN, with Bader's analysis of the density", "program": "our DFT code", "known_error": "In our tests on over 100 crystals, our DFT code's and VASP's mean charges of an element differed by 0.01 e in the median, and by about 0.3 e at most, in perchlorates, where our DFT code's match a calculation with all the electrons."}, "notes": ["A Bader charge is not an oxidation state: in a salt it's usually smaller, and in an alloy it also counts how the atoms share the space.", "Our own script averages the atoms' charges, and gives any maximum of the density on a bond between two like atoms of a non-metal or metalloid to those atoms.", "Electrons between the atoms, as in an electride, count as an atom's unless the density has a maximum there.", "The values leave out spin–orbit coupling."], "caution": "The crystal's structure or ground state is in some doubt; see the notes after the results.", "values": {"mean_charges_e": {"Mg": 1.61, "Pt": -1.75, "Ga": 0.27}, "mean_basin_volumes_Å3": {"Mg": 6.2, "Pt": 29.1, "Ga": 17.0}}, "structure": {"cell": {"a": 9.65, "b": 5.107, "c": 7.358, "beta": 105}, "sites": [["Mg", "8f", 0.1559, 0.1434, 0.1547], ["Pt", "8f", 0.129, 0.3587, 0.5043], ["Ga", "4e", 0, 0.6652, 0.25]], "relaxed_in": "r²SCAN", "starting_structure": "a guess, made by putting other elements into another crystal's structure, and relaxing or resizing it with learned potentials"}, "ground_state": {"method": "r²SCAN", "program": "our DFT code", "energy_above_hull_meV_per_atom": 30, "magnetic_order": "none"}, "notes_on_the_results": {"notes": ["The remaining notes are on the crystal's structure and ground state.", "The crystal lies 30 meV per atom above another structure of this formula, one from Alexandria in space group Immm."]}, "run_times": {"this_property": ["Our DFT code, r²SCAN single point with Bader charges (10 atoms, 480 k-points): 17 s on 16 vCPUs (Intel Xeon)."]}}